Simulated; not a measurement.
{"what": "The passage of one Ca atom through monolayer 1T-HfS₂ with two S vacancies, one in each face and as close as they can be.", "series": ["Metals through monolayer 1T-HfS₂ with two S vacancies, one in each face and as close as they can be (the metal changes)", "Ca through openings in monolayer 1T-HfS₂ (the opening changes)", "Ca through sheets with two chalcogen vacancies, one in each face and as close as they can be (the sheet changes)"], "method": "Plane-wave PAW DFT in our DFT code, with a smooth cutoff about 330 eV, Gaussian smearing of 0.01 eV, a dipole correction and a search for lower electronic states at each minimum and top. Structures, and every value that names no other method, are from r²SCAN+rVV10 on Γ alone, at its own lattice constant. The values of HSE06+rVV10, rev-vdW-DF2, RPBE are single points at those structures, and not their own minima or saddles. HSE06's rVV10 has our DFT code's own fitted damping. RPBE has no dispersion. Each value under energies includes the change that r²SCAN+rVV10 gave on a Γ-centred 3×3 k-mesh. The periodic cell is neutral, with one guest, and the sheet free-standing, with no substrate, metal film or field. Energies are static, with no zero-point or thermal terms, and with collinear spin and no spin–orbit coupling.", "search": "The learned potential PET-MAD-S 1.6 proposed the structures: it dropped the atom on up to ten spots of each face (or of one, where they're alike) and put it at 16 random places in the sheet, all within 3.4 Å of the defect's middle, and relaxed 12 ways through, of which 3 had their minima relaxed in DFT. The minima and tops given here were then relaxed in r²SCAN+rVV10, with every atom free and the cell fixed, the tops by a climbing elastic band. The atom was also dropped into the widest channel in r²SCAN+rVV10 itself. The path is the lowest over all those hops, which may be joined through copies by symmetry. Hops that looked far lower than the highest weren't climbed. No path was tried on which the atom stays behind in place of one of the sheet's, so a lower route may exist. The landings and the path were chosen on the coarser k-mesh. In choosing the deepest minimum, three more within 0.15 eV of the lowest were also compared on the finer one.", "lab_check": "The barriers are unchecked, as we found no measured one for a metal's passage through a known opening. Against related measurements, mostly on supported sheets or bulk crystals, r²SCAN+rVV10 missed two of our marks. Taking a top under the free atom's energy plus 0.3 eV as passable, it gave 4 of 5 reported outcomes (3 of them inferred with DFT's help), but not the only one that was blocked, Au at bilayer silica. For K on graphene it gave a binding 46% (0.46 eV) stronger, and a height just over 7% lower, than those on graphite, against marks of 25% and 7%. It met our marks on 6 bond lengths in graphene's holes (1.2% off on average; 4 are EXAFS fits of N-doped carbon powders) and on adatoms' sites and magnetism (5 of 6 right, but not Co's site).", "known_errors": "The search can miss a lower path or minimum. A second one, with other random starts and twice the effort, moved 5 of 58 random cases' barriers by over 0.1 eV: one down by 0.4 eV (53%), and four up by 8 to 14%. Another learned potential led DFT to a barrier over 0.1 eV lower in 2 of 27 (by 4 to 5%), and to such a deeper minimum in 1 of 28 (by 7% of its binding). Cells about twice as large moved 10 barriers by 0.05 eV on average (1.5% of their mean, but 45% of the smallest), and their binding energies by up to 7%, though the cases that depend most on the k-mesh weren't among them. In 4 cases VASP, on the same structures, differed by up to 0.02 eV in the barrier (at most 8%) and up to 0.13 eV in the binding energy (29% of that one).", "definitions": "A minimum counts if the guest has pulled none of the sheet's atoms from its place and lies within 4.2 Å of the defect's axis, or else only where no other was found. A landing is the lowest such one that an atom dropped from that side relaxed into, which can lie within the sheet, or at which the proposed paths stopped at over 1.9 Å from the middle on that side, if the way from there has the same top. A barrier is the path's top over that landing, so it leaves out the energy to get away again afterwards. The binding energy is the free atom's and the empty sheet's, less that of the deepest minimum that counts, which needn't lie on the path. A height is over the sheet's middle plane, as that lies about the atom. The solid metal is fcc Ca.", "empty_sheet": {"cell": "Hf16S30", "unstrained_lattice_constant_A": 3.633, "faces_are_alike": true, "widest_straight_channel_radius_to_the_nuclei_A": 2.2, "cell_moment_muB": {"r²SCAN+rVV10": 2.0, "HSE06+rVV10": 2.0, "rev-vdW-DF2": 2.0, "RPBE": 2.0}, "about_the_moments": "On the finer k-mesh r²SCAN+rVV10 gives the cell 1.78 μB, so these moments, and the splitting of any levels, come partly from the coarser one.", "highest_filled_and_lowest_empty_level_from_the_upper_vacuum_eV": {"r²SCAN+rVV10": [-5.05, -4.95], "HSE06+rVV10": [-5.07, -4.81]}, "about": "This is the lowest form that was found from starts near the plain cut. One whose atoms have hopped to other sites could be lower.", "largest_move_as_the_opening_relaxed_A": 0.38}, "free_atom_moment_muB": {"r²SCAN+rVV10": 0.0, "HSE06+rVV10": 0.0, "rev-vdW-DF2": 0.0, "RPBE": 0.0}, "energies": {"barrier_from_above_eV": {"r²SCAN+rVV10": 2.17, "HSE06+rVV10": 2.24, "rev-vdW-DF2": 1.8, "RPBE": 1.88}, "binding_energy_eV": {"r²SCAN+rVV10": 3.33, "HSE06+rVV10": 3.11, "rev-vdW-DF2": 2.94, "RPBE": 2.57}, "top_over_the_free_atom_eV": {"r²SCAN+rVV10": -1.16, "HSE06+rVV10": -0.87, "rev-vdW-DF2": -1.14, "RPBE": -0.68}, "deepest_minimum_over_the_solid_metal_eV": {"r²SCAN+rVV10": -1.09}, "top_over_the_solid_metal_eV": {"r²SCAN+rVV10": 1.08}, "deepest_minimum_over_an_adatom_on_the_perfect_sheet_eV": {"r²SCAN+rVV10": 0.35, "HSE06+rVV10": 0.13, "rev-vdW-DF2": 0.52, "RPBE": 0.41}, "top_over_an_adatom_on_the_perfect_sheet_eV": {"r²SCAN+rVV10": 2.52, "HSE06+rVV10": 2.37, "rev-vdW-DF2": 2.32, "RPBE": 2.29}}, "agreement": {"barrier_from_above": "The 4 functionals span 0.44 eV (20% of r²SCAN+rVV10's value), and agree on the sign.", "binding_energy": "The 4 functionals span 0.76 eV (23% of r²SCAN+rVV10's value), and agree on the sign.", "top_over_the_free_atom": "The 4 functionals span 0.48 eV (41% of r²SCAN+rVV10's value), and agree on the sign."}, "rates": {"about": "log₁₀ of the passages a second of an atom at the upper landing, by Arrhenius's law with an assumed, and not calculated, attempt frequency of 10¹³ per second. It leaves out getting away on the far side, and the atom's leaving by easier ways.", "at_100_C": {"r²SCAN+rVV10": -16.3, "HSE06+rVV10": -17.3, "rev-vdW-DF2": -11.3, "RPBE": -12.4, "spread_in_decades": 5.9}, "at_400_C": {"r²SCAN+rVV10": -3.2, "HSE06+rVV10": -3.8, "rev-vdW-DF2": -0.5, "RPBE": -1.1, "spread_in_decades": 3.3}}, "landing_from_above": {"height_A": 2.74, "nearest_neighbours_A": {"S": [2.65, 2.71], "Hf": [3.37, 3.44]}, "guest_hirshfeld_moment_muB": 0.06, "guest_bader_charge_e": 1.42, "largest_move_of_a_sheet_atom_A": 0.29, "cell_moment_muB": {"r²SCAN+rVV10": 2.0, "HSE06+rVV10": 2.0, "rev-vdW-DF2": 2.0, "RPBE": 2.0}, "about_the_moments": "On the finer k-mesh r²SCAN+rVV10 gives the cell 1.77 μB, so these moments, and the splitting of any levels, come partly from the coarser one.", "highest_filled_and_lowest_empty_level_from_the_upper_vacuum_eV": {"r²SCAN+rVV10": [-4.09, -3.97], "HSE06+rVV10": [-4.13, -3.84]}}, "top_of_the_path": {"height_A": 0.9, "nearest_neighbours_A": {"S": [2.61, 2.75, 2.83, 2.95], "Hf": [3.15]}, "guest_hirshfeld_moment_muB": 0.02, "guest_bader_charge_e": 1.46, "sheet_bonds_opened": ["Hf–S from 2.46 to 5.04 Å", "Hf–S from 2.61 to 3.39 Å", "Hf–S from 2.61 to 3.50 Å"], "sheet_bonds_made": ["Hf–S from 4.19 to 2.37 Å"], "largest_move_of_a_sheet_atom_A": 3.0, "cell_moment_muB": {"r²SCAN+rVV10": 2.0, "HSE06+rVV10": 2.0, "rev-vdW-DF2": 2.0, "RPBE": 2.0}, "about_the_moments": "On the finer k-mesh r²SCAN+rVV10 gives the cell 0.22 μB, so these moments, and the splitting of any levels, come partly from the coarser one.", "highest_filled_and_lowest_empty_level_from_the_upper_vacuum_eV": {"r²SCAN+rVV10": [-4.96, -4.81], "HSE06+rVV10": [-5.03, -4.67]}, "energy_of_bending_the_sheet_alone_eV": 3.75}, "path": {"about": "From above to below, in r²SCAN+rVV10, without the finer mesh. Energies count from the landing from above, and the images' include the smearing's entropy.", "steps": [{"minimum_eV": 0.0, "height_A": 2.74, "nearest_neighbours_A": {"S": [2.65, 2.71], "Hf": [3.37, 3.44]}}, {"hop": "not climbed, as it looked far lower than the highest"}, {"minimum_eV": 0.04, "height_A": 2.59, "nearest_neighbours_A": {"S": [2.68, 2.68], "Hf": [3.37, 3.37]}}, {"hop": "climbed", "top_eV": 1.01, "images_height_A": [2.59, 2.65, 2.69, 2.41, 2.53, 2.79, 2.95], "images_eV": [0.04, 0.58, 0.8, 1.01, 0.75, 0.47, 0.27], "images_cell_moment_muB": [2.0, 2.0, 2.0, 0.0, 2.0, 2.0, 2.0]}, {"minimum_eV": 0.27, "height_A": 2.95, "nearest_neighbours_A": {"S": [2.59, 2.63, 2.63], "Hf": [3.48, 3.61, 3.65]}}, {"hop": "a copy of another by symmetry", "top_eV": 2.01, "images_height_A": [2.95, 3.12, 2.32, 1.95, 2.7, 2.33, 1.04, 0.9, 0.67], "images_eV": [0.27, 0.52, 0.55, 0.88, 0.6, 1.27, 1.56, 2.01, 1.55], "images_cell_moment_muB": [2.0, 2.0, 0.0, 0.0, 0.0, 0.0, 2.0, 2.0, 2.0], "its_dips_relaxed": [{"minimum_eV": 0.32, "height_A": 2.9, "nearest_neighbours_A": {"S": [2.58, 2.6, 2.61], "Hf": [3.64]}}]}, {"minimum_eV": 1.55, "height_A": 0.67, "nearest_neighbours_A": {"S": [2.74, 2.77, 2.79, 2.94], "Hf": [3.18, 3.52, 3.66]}}, {"hop": "a copy of another by symmetry", "top_eV": 1.76, "images_height_A": [0.67, 0.35, -0.24, -1.17, -1.98, -2.02, -2.34, -2.52, -2.59], "images_eV": [1.55, 1.63, 1.76, 1.59, 1.31, 1.32, 0.95, 0.2, 0.04], "images_cell_moment_muB": [2.0, 2.0, 2.0, 0.0, 0.0, 0.0, 0.0, 0.0, 2.0]}, {"minimum_eV": 0.04, "height_A": -2.59, "nearest_neighbours_A": {"S": [2.68, 2.68], "Hf": [3.37, 3.37]}}, {"hop": "not climbed, as it looked far lower than the highest"}, {"minimum_eV": 0.0, "height_A": -2.74, "nearest_neighbours_A": {"S": [2.65, 2.71], "Hf": [3.37, 3.44]}}], "crosses_this_far_from_the_axis_A": 1.2, "higher_paths_tops_eV": [2.22]}, "structures": {"about": "Cartesian positions in Å, from r²SCAN+rVV10, of the guest and of 24 of the sheet's atoms about its way.", "cell": [[14.533, 0.0, 0.0], [-7.267, 12.586, 0.0], [0.0, 0.0, 17.0]], "empty": ["Hf -1.06 1.83 0.00", "S -0.89 3.70 1.48", "S -2.76 2.62 -1.48", "Hf 2.77 -4.80 0.00", "Hf 1.06 -1.83 0.00", "S 2.75 -2.62 1.48", "S 0.89 -3.70 -1.48", "Hf 2.98 1.72 -0.24", "S 4.49 0.56 1.36", "S 2.60 -0.50 -1.38", "Hf 0.92 4.74 -0.04", "S 2.73 3.61 1.36", "S 0.87 2.50 -1.38", "Hf 4.57 -1.57 -0.05", "S 4.53 -3.67 -1.47", "S 4.68 2.70 -1.57", "Hf -4.57 1.57 0.05", "S -2.60 0.50 1.38", "S -4.49 -0.56 -1.36", "Hf -0.92 -4.74 0.05", "S 0.92 -5.75 1.47", "Hf -2.97 -1.72 0.24", "S -0.87 -2.50 1.38", "S -2.73 -3.61 -1.36"], "landing_from_above": ["Ca 2.17 -0.09 2.55", "Hf -0.94 1.72 0.00", "S -0.84 3.62 1.49", "S -2.72 2.60 -1.38", "Hf 2.72 -4.75 0.00", "Hf 1.00 -1.63 -0.21", "S 2.69 -2.50 1.43", "S 0.89 -3.72 -1.47", "Hf 2.79 1.61 -0.37", "S 4.45 0.54 1.36", "S 2.72 -0.55 -1.64", "Hf 0.92 4.75 -0.04", "S 2.68 3.51 1.34", "S 0.83 2.58 -1.53", "Hf 4.58 -1.59 -0.14", "S 4.52 -3.71 -1.49", "S 4.66 2.67 -1.52", "Hf -4.56 1.58 0.10", "S -2.58 0.51 1.44", "S -4.48 -0.54 -1.33", "Hf -0.90 -4.72 0.07", "S 0.92 -5.71 1.53", "Hf -2.93 -1.70 0.24", "S -0.80 -2.45 1.35", "S -2.71 -3.61 -1.35"], "top_of_the_path": ["Ca 0.83 -0.83 1.14", "Hf -0.78 1.98 -0.75", "S -0.80 3.60 0.99", "S -2.78 2.70 -1.83", "Hf 2.82 -4.77 0.13", "Hf 0.98 -3.76 2.29", "S 3.06 -2.56 1.98", "S 0.82 -3.30 -0.22", "Hf 2.87 1.86 -0.60", "S 4.32 0.74 1.18", "S 1.82 -0.21 -1.18", "Hf 0.94 4.93 -0.38", "S 2.58 3.64 1.08", "S 1.05 2.98 -2.04", "Hf 4.61 -1.57 0.18", "S 4.39 -3.51 -1.37", "S 4.75 2.77 -1.79", "Hf -4.67 1.70 -0.33", "S -1.66 0.29 0.77", "S -4.31 -0.62 -1.27", "Hf -1.07 -4.87 0.35", "S 0.94 -6.04 1.66", "Hf -2.85 -1.88 0.42", "S -1.26 -2.84 2.17", "S -2.62 -3.62 -1.24"]}, "run_times": ["relaxation with r²SCAN+rVV10 in our DFT code (3 atoms): 8 s on 8 vCPUs (AMD EPYC).", "starting structures, relaxed by the learned potential PET-MAD-S 1.6 (46 atoms): 45 s on 4 vCPUs (AMD EPYC).", "r²SCAN+rVV10 relaxations in our DFT code, with searches for lower electronic states, 29 runs (46 to 47 atoms): 109 to 1,918 s each on 16 vCPUs (AMD EPYC, AMD EPYC 9755, Intel Xeon).", "a search for resting places and paths, by the learned potential PET-MAD-S 1.6 (47 atoms): 907 s on 8 vCPUs (AMD EPYC).", "r²SCAN+rVV10 climbing elastic band in our DFT code, with a search for lower electronic states at its top, 7 runs (47 atoms): 817 to 4,112 s each on 16 vCPUs (AMD EPYC, Intel Xeon).", "single points in our DFT code, with searches for lower electronic states, by r²SCAN+rVV10, rev-vdW-DF2, RPBE, 7 runs (1 to 47 atoms): 56 to 1,954 s each on 16 vCPUs (AMD EPYC, AMD EPYC 9755, Intel Xeon, Intel Xeon Platinum 8488C).", "HSE06+rVV10 single point in our DFT code, started from r²SCAN+rVV10's, with searches for lower electronic states, 2 runs (47 atoms): 37 to 40 s each on one H100.", "single points in our DFT code, with searches for lower electronic states, by r²SCAN+rVV10 (46 atoms): 122 s on 16 vCPUs (Intel Xeon Platinum 8488C).", "HSE06+rVV10 single point in our DFT code, started from r²SCAN+rVV10's, with searches for lower electronic states, 2 runs (1 to 46 atoms): 23 to 52 s each on one H200.", "r²SCAN+rVV10 relaxation of the solid metal in our DFT code (1 atoms): 32 s on 8 vCPUs (AMD EPYC)."]}